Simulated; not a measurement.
{"material": "amorphous Mg₀.₈Ba₀.₂O₁ on Ge", "family": "amorphous insulators on silicon, germanium and other cubic channels", "design": {"channel": "Ge", "host": "Mg", "guest": "Ba", "share": 0.2, "nitrogen": 0}, "what": "one periodic stack of amorphous Mg₀.₈Ba₀.₂O₁ and Ge(001), with two interfaces", "formula": "Ba15Mg60Ge88O91", "method": "A stack is periodic, with two abrupt interfaces on Ge(001), and has no native oxide, interlayer, hydrogen or fixed charge. The insulator has just enough extra anions to take the electrons of the faces' cut bonds. The insulator was melted and quenched between the faces by the learned potential PET-MAD, with every mass set to 25 u, under restraints that keep the channel whole, its back bonds free of anions, the anions apart and the film unpolarised. Then r²SCAN relaxed it for up to about eight steps at one k-point, with the channel's inner planes held, and lined up the two sides by the potentials at their atoms. The insulator's edges are medians over 6 cells of the glass alone, which PET-MAD quenched and r²SCAN relaxed. They are from PBE0 with 1/ε∞ of exact exchange, in one snapshot of PET-MAD's zero-point and 300 K vibrations. The channel's edges are HSE06's at r²SCAN's lattice, with the valence edge raised as spin–orbit coupling raises r²SCAN's. The code is our DFT code, but for the channel's lattice and spin–orbit shift and the glass's ε∞, which are VASP's.", "check_against_measurements": {"summary": "This method failed its check, against internal photoemission from one group on 12 channels and photoemission from seven groups on silicon. Between channels, a change in the insulator's conduction edge over the channel's valence edge was 0.68 eV off (root mean square), where 0.5 was allowed and predicting no change gives 0.70. A change of insulator was 0.69 eV off for electrons, against 0.64, and 0.87 for holes, against 0.92. Without silica, both were about twice as far off as predicting no change. Against internal photoemission, the conduction edges of insulators other than silica lay 0.5 eV too low on silicon, on average, and 0.5 eV too high on germanium. Barriers for holes were 0.7 eV too high on average, and Al₂O₃'s and HfO₂'s on silicon 0.9 to 2.3 eV too high. Nine of the alloy channels weren't compared, SiGe among them. The channel's gap, which the barrier for electrons subtracts, is unchecked, as are the density, the permittivity and the bonds.", "properties": {}}, "caveats": ["The potential feels no long-range field, and it sets where the ions near the interface end up, and so the interface's dipole. Melting eight pairs again in r²SCAN moved their mean barriers by up to 0.7 eV, and the standard errors leave that out.", "A stack has a gap if r²SCAN gives it over 0.3 eV at its one k-point. The others are averaged in, and the mean is unsound if they are the majority.", "By our own rule, a cell is partly crystallised if its cations' strongest Bragg peak is over half a perfect crystal's. Glassy ones have 0.15 to 0.4 of it, and some lie between.", "The hybrid's gaps of these glasses can miss those of real films by about 2 eV either way. Silica's is 9.9 eV against a measured 8.9 (Afanas'ev and Stesmans, 2000)."], "this_stack": {"electron_barrier_ev": 2.783, "hole_barrier_ev": 1.99, "r2scan_gap_at_one_k_point_ev": 0.833}, "mean_of_all_stacks": {"electron_barrier_ev": 2.576, "hole_barrier_ev": 2.198, "percent_with_a_gap": 90.0}, "partly_crystallised": false, "strongest_bragg_peak_of_the_cations": 0.145, "mean_atom_of_the_channel_faces": {"bonds_to_insulator_anions": 2.062, "bonds_to_insulator_cations": 0.062, "bonds_along_the_face": 0.0, "share_with_under_four_bonds": 0.062}, "largest_force_left_ev_angstrom": 0.26, "quench_ps": 14.1, "structure_from_learned_potential": {"lattice_angstrom": [[11.361, 0.0, 0.0], [0.0, 11.361, 0.0], [0.0, 0.0, 34.59]], "sites_fractional": [["Ge", 0.0417, 0.0061, 0.4107], ["Ge", 0.2334, 0.2414, 0.4034], ["Ge", 0.9787, 0.485, 0.4106], ["Ge", 0.2775, 0.7606, 0.4124], ["Ge", 0.481, 0.9888, 0.41], ["Ge", 0.7781, 0.2635, 0.4167], ["Ge", 0.5316, 0.5346, 0.4166], ["Ge", 0.7454, 0.7496, 0.4083], ["Ge", 0.1149, 0.3788, 0.3675], ["Ge", 0.3764, 0.1258, 0.3674], ["Ge", 0.1396, 0.8669, 0.3684], ["Ge", 0.3857, 0.6234, 0.3713], ["Ge", 0.6301, 0.3752, 0.3754], ["Ge", 0.8827, 0.1177, 0.3746], ["Ge", 0.6229, 0.8814, 0.3696], ["Ge", 0.8763, 0.6267, 0.3692], ["Ge", 0.9959, 0.246, 0.3288], ["Ge", 0.2528, 0.0003, 0.3272], ["Ge", 0.0027, 0.7505, 0.3291], ["Ge", 0.2516, 0.5019, 0.3301], ["Ge", 0.505, 0.2551, 0.3303], ["Ge", 0.7528, 0.0034, 0.3304], ["Ge", 0.502, 0.7514, 0.3287], ["Ge", 0.7488, 0.4993, 0.3299], ["Ge", 0.125, 0.125, 0.2874], ["Ge", 0.375, 0.375, 0.2874], ["Ge", 0.125, 0.625, 0.2874], ["Ge", 0.375, 0.875, 0.2874], ["Ge", 0.625, 0.125, 0.2874], ["Ge", 0.875, 0.375, 0.2874], ["Ge", 0.625, 0.625, 0.2874], ["Ge", 0.875, 0.875, 0.2874], ["Ge", 0.0, 0.0, 0.2463], ["Ge", 0.25, 0.25, 0.2463], ["Ge", 0.0, 0.5, 0.2463], ["Ge", 0.25, 0.75, 0.2463], ["Ge", 0.5, 0.0, 0.2463], ["Ge", 0.75, 0.25, 0.2463], ["Ge", 0.5, 0.5, 0.2463], ["Ge", 0.75, 0.75, 0.2463], ["Ge", 0.125, 0.375, 0.2053], ["Ge", 0.375, 0.125, 0.2053], ["Ge", 0.125, 0.875, 0.2053], ["Ge", 0.375, 0.625, 0.2053], ["Ge", 0.625, 0.375, 0.2053], ["Ge", 0.875, 0.125, 0.2053], ["Ge", 0.625, 0.875, 0.2053], ["Ge", 0.875, 0.625, 0.2053], ["Ge", 0.0, 0.25, 0.1642], ["Ge", 0.25, 0.0, 0.1642], ["Ge", 0.0, 0.75, 0.1642], ["Ge", 0.25, 0.5, 0.1642], ["Ge", 0.5, 0.25, 0.1642], ["Ge", 0.75, 0.0, 0.1642], ["Ge", 0.5, 0.75, 0.1642], ["Ge", 0.75, 0.5, 0.1642], ["Ge", 0.125, 0.125, 0.1232], ["Ge", 0.375, 0.375, 0.1232], ["Ge", 0.125, 0.625, 0.1232], ["Ge", 0.375, 0.875, 0.1232], ["Ge", 0.625, 0.125, 0.1232], ["Ge", 0.875, 0.375, 0.1232], ["Ge", 0.625, 0.625, 0.1232], ["Ge", 0.875, 0.875, 0.1232], ["Ge", 0.0032, 0.9979, 0.0814], ["Ge", 0.2473, 0.2532, 0.0826], ["Ge", 0.0009, 0.5043, 0.079], ["Ge", 0.2475, 0.7484, 0.0811], ["Ge", 0.5088, 0.9986, 0.0825], ["Ge", 0.7497, 0.2482, 0.082], ["Ge", 0.5092, 0.4963, 0.0814], ["Ge", 0.7619, 0.7406, 0.0806], ["Ge", 0.124, 0.3717, 0.0386], ["Ge", 0.3856, 0.1349, 0.0462], ["Ge", 0.1185, 0.8669, 0.0375], ["Ge", 0.3807, 0.6227, 0.0431], ["Ge", 0.6465, 0.3857, 0.0378], ["Ge", 0.8629, 0.1113, 0.0421], ["Ge", 0.6407, 0.8737, 0.042], ["Ge", 0.8878, 0.6319, 0.0331], ["Ge", 0.9759, 0.2516, 0.002], ["Ge", 0.2815, 0.9856, 0.0096], ["Ge", 0.9966, 0.7872, 0.9779], ["Ge", 0.2745, 0.4833, 0.0009], ["Ge", 0.4892, 0.2754, 0.0022], ["Ge", 0.7457, 0.9761, 0.9869], ["Ge", 0.4946, 0.7672, 0.0042], ["Ge", 0.7825, 0.4864, 0.988], ["O", 0.5894, 0.9181, 0.5699], ["Mg", 0.4373, 0.3711, 0.6446], ["O", 0.3103, 0.7501, 0.7387], ["Mg", 0.7817, 0.7659, 0.6369], ["Mg", 0.6965, 0.3796, 0.7938], ["Mg", 0.5333, 0.5512, 0.5168], ["O", 0.564, 0.3504, 0.6077], ["Mg", 0.3081, 0.5407, 0.8644], ["Ba", 0.997, 0.2733, 0.6176], ["Mg", 0.7944, 0.1623, 0.5189], ["O", 0.0745, 0.8809, 0.6776], ["O", 0.3091, 0.7533, 0.9099], ["O", 0.3819, 0.3768, 0.9817], ["O", 0.3541, 0.0523, 0.5906], ["Mg", 0.5663, 0.8464, 0.9174], ["Ba", 0.7922, 0.6434, 0.7685], ["Mg", 0.9058, 0.4643, 0.5537], ["O", 0.4043, 0.8944, 0.9911], ["O", 0.6841, 0.0507, 0.83], ["O", 0.6796, 0.1486, 0.5649], ["Mg", 0.0581, 0.0612, 0.8582], ["Mg", 0.1392, 0.7767, 0.6377], ["Mg", 0.942, 0.042, 0.9409], ["Mg", 0.7728, 0.3942, 0.4923], ["Ba", 0.9134, 0.2787, 0.721], ["Mg", 0.9487, 0.8943, 0.7825], ["Mg", 0.2747, 0.2061, 0.5799], ["Mg", 0.5267, 0.0761, 0.5846], ["Mg", 0.98, 0.9841, 0.6414], ["O", 0.1756, 0.6026, 0.7831], ["Mg", 0.2174, 0.9897, 0.7954], ["Ba", 0.6585, 0.4781, 0.8897], ["O", 0.6064, 0.7213, 0.6215], ["Mg", 0.6553, 0.7571, 0.5688], ["O", 0.01, 0.4235, 0.6743], ["Ba", 0.7022, 0.477, 0.6607], ["O", 0.8741, 0.0111, 0.5226], ["Ba", 0.2215, 0.4218, 0.6932], ["O", 0.7996, 0.1125, 0.9671], ["O", 0.6436, 0.0762, 0.7317], ["O", 0.3944, 0.6535, 0.8334], ["O", 0.2817, 0.3183, 0.6237], ["O", 0.2401, 0.7153, 0.4589], ["Mg", 0.5907, 0.1831, 0.8505], ["O", 0.1309, 0.1325, 0.4221], ["O", 0.2974, 0.7582, 0.6084], ["Mg", 0.6928, 0.1384, 0.7809], ["O", 0.9872, 0.7576, 0.7493], ["Mg", 0.2247, 0.4393, 0.7853], ["Mg", 0.1844, 0.1616, 0.9353], ["O", 0.6499, 0.637, 0.4313], ["Ba", 0.2045, 0.5354, 0.5937], ["Mg", 0.8287, 0.1523, 0.8541], ["O", 0.7343, 0.233, 0.465], ["O", 0.046, 0.9422, 0.4573], ["Mg", 0.0737, 0.0171, 0.7137], ["O", 0.8479, 0.6656, 0.6782], ["Mg", 0.7663, 0.9699, 0.5671], ["O", 0.2199, 0.3092, 0.9134], ["Mg", 0.3902, 0.3297, 0.9152], ["Mg", 0.1427, 0.7027, 0.7342], ["O", 0.137, 0.6014, 0.8756], ["O", 0.8307, 0.5507, 0.5057], ["Mg", 0.6012, 0.1651, 0.6845], ["Ba", 0.3131, 0.0711, 0.6658], ["O", 0.3603, 0.2763, 0.5351], ["O", 0.2734, 0.397, 0.8366], ["Mg", 0.3539, 0.055, 0.8594], ["Mg", 0.2549, 0.9182, 0.9215], ["O", 0.9939, 0.6629, 0.947], ["O", 0.7699, 0.1903, 0.6721], ["O", 0.118, 0.1627, 0.5607], ["Ba", 0.4751, 0.9109, 0.7465], ["O", 0.8489, 0.3123, 0.5339], ["O", 0.6073, 0.7775, 0.7837], ["O", 0.2883, 0.2959, 0.4468], ["O", 0.6544, 0.5215, 0.8218], ["O", 0.0944, 0.8671, 0.944], ["O", 0.8976, 0.371, 0.9783], ["O", 0.9175, 0.0049, 0.7387], ["O", 0.5909, 0.7802, 0.8672], ["Mg", 0.9808, 0.7715, 0.572], ["Mg", 0.7334, 0.6698, 0.4849], ["O", 0.0274, 0.2327, 0.8546], ["Mg", 0.9091, 0.8874, 0.4868], ["Mg", 0.2255, 0.2103, 0.7655], ["O", 0.5807, 0.0577, 0.6391], ["O", 0.5638, 0.2598, 0.7983], ["Mg", 0.1478, 0.8258, 0.4898], ["O", 0.8816, 0.0646, 0.6014], ["Ba", 0.4633, 0.8692, 0.5039], ["Mg", 0.4575, 0.0373, 0.9503], ["O", 0.0975, 0.3273, 0.769], ["O", 0.3825, 0.8731, 0.4258], ["O", 0.4752, 0.506, 0.4628], ["O", 0.5201, 0.0417, 0.455], ["Mg", 0.468, 0.3811, 0.5628], ["O", 0.0042, 0.7672, 0.5139], ["Mg", 0.6787, 0.876, 0.8251], ["O", 0.8236, 0.9105, 0.6652], ["O", 0.419, 0.5492, 0.5594], ["Mg", 0.1587, 0.6806, 0.9251], ["O", 0.6116, 0.3995, 0.5247], ["O", 0.8002, 0.7989, 0.4535], ["O", 0.0561, 0.1263, 0.6701], ["O", 0.038, 0.1711, 0.9629], ["O", 0.4364, 0.4929, 0.9031], ["Ba", 0.5013, 0.2593, 0.4763], ["O", 0.2003, 0.0581, 0.8897], ["O", 0.3412, 0.8977, 0.8198], ["O", 0.1637, 0.6425, 0.6803], ["O", 0.6771, 0.4021, 0.7378], ["O", 0.4272, 0.863, 0.6742], ["Ba", 0.2445, 0.4829, 0.4878], ["O", 0.5183, 0.2063, 0.956], ["O", 0.8209, 0.4297, 0.6014], ["O", 0.9369, 0.4867, 0.8297], ["O", 0.8365, 0.8155, 0.8167], ["Mg", 0.0678, 0.5862, 0.8252], ["O", 0.8697, 0.8893, 0.9668], ["Mg", 0.2546, 0.9089, 0.5782], ["Mg", 0.005, 0.0374, 0.5634], ["Mg", 0.6755, 0.1611, 0.9332], ["O", 0.4712, 0.2727, 0.6899], ["O", 0.7102, 0.2434, 0.8864], ["O", 0.8143, 0.805, 0.5808], ["Mg", 0.9901, 0.6032, 0.4978], ["Mg", 0.203, 0.254, 0.8588], ["O", 0.4052, 0.5485, 0.6559], ["Mg", 0.4449, 0.6483, 0.61], ["Ba", 0.9303, 0.8071, 0.8782], ["Mg", 0.9739, 0.3288, 0.8113], ["Mg", 0.5598, 0.6629, 0.8224], ["O", 0.0801, 0.907, 0.5936], ["O", 0.2477, 0.5716, 0.9606], ["Mg", 0.704, 0.3344, 0.5714], ["Mg", 0.3988, 0.6269, 0.9352], ["O", 0.0294, 0.664, 0.6121], ["O", 0.3467, 0.3408, 0.7609], ["O", 0.0677, 0.5065, 0.5366], ["Mg", 0.9937, 0.5875, 0.6613], ["Mg", 0.7872, 0.031, 0.703], ["Mg", 0.5415, 0.8857, 0.6339], ["Mg", 0.9274, 0.8144, 0.7], ["O", 0.4356, 0.2151, 0.8712], ["Mg", 0.304, 0.7222, 0.7931], ["O", 0.2834, 0.0524, 0.963], ["Mg", 0.4039, 0.8042, 0.8631], ["Mg", 0.3438, 0.7094, 0.6835], ["O", 0.0533, 0.5441, 0.4492], ["O", 0.9125, 0.0302, 0.8867], ["O", 0.2525, 0.9143, 0.5212], ["O", 0.6075, 0.7008, 0.5187], ["Mg", 0.5133, 0.3305, 0.7418], ["Ba", 0.0223, 0.4206, 0.907], ["Mg", 0.7364, 0.1248, 0.6226], ["O", 0.2178, 0.0557, 0.7419], ["O", 0.8194, 0.25, 0.8006], ["Mg", 0.3984, 0.2881, 0.8166], ["O", 0.4306, 0.9545, 0.9012], ["O", 0.0688, 0.9453, 0.8183], ["O", 0.2742, 0.1494, 0.8165], ["Ba", 0.2037, 0.1236, 0.4972], ["O", 0.5329, 0.7177, 0.9572], ["O", 0.6288, 0.9772, 0.9497], ["O", 0.8659, 0.3902, 0.4323]]}, "structure_after_r2scan": {"lattice_angstrom": [[11.361, 0.0, 0.0], [0.0, 11.361, 0.0], [0.0, 0.0, 34.59]], "sites_fractional": [["Ge", 0.0337, 0.0082, 0.4096], ["Ge", 0.2276, 0.2411, 0.4038], ["Ge", 0.9775, 0.4861, 0.4094], ["Ge", 0.2713, 0.7633, 0.4115], ["Ge", 0.4776, 0.9885, 0.4091], ["Ge", 0.7729, 0.2679, 0.416], ["Ge", 0.5241, 0.5306, 0.4152], ["Ge", 0.7373, 0.7452, 0.4071], ["Ge", 0.1143, 0.3794, 0.3669], ["Ge", 0.3724, 0.1275, 0.3676], ["Ge", 0.1331, 0.869, 0.3683], ["Ge", 0.3805, 0.6247, 0.3712], ["Ge", 0.6272, 0.3756, 0.3745], ["Ge", 0.8767, 0.12, 0.3746], ["Ge", 0.6197, 0.8807, 0.369], ["Ge", 0.8735, 0.6269, 0.3688], ["Ge", 0.9948, 0.2453, 0.3285], ["Ge", 0.251, 0.9992, 0.3272], ["Ge", 0.0006, 0.7496, 0.3283], ["Ge", 0.2508, 0.5014, 0.3291], ["Ge", 0.5031, 0.2537, 0.3295], ["Ge", 0.7511, 0.0023, 0.3296], ["Ge", 0.4997, 0.7502, 0.3282], ["Ge", 0.7476, 0.499, 0.3291], ["Ge", 0.125, 0.125, 0.2874], ["Ge", 0.375, 0.375, 0.2874], ["Ge", 0.125, 0.625, 0.2874], ["Ge", 0.375, 0.875, 0.2874], ["Ge", 0.625, 0.125, 0.2874], ["Ge", 0.875, 0.375, 0.2874], ["Ge", 0.625, 0.625, 0.2874], ["Ge", 0.875, 0.875, 0.2874], ["Ge", 0.0, 0.0, 0.2463], ["Ge", 0.25, 0.25, 0.2463], ["Ge", 0.0, 0.5, 0.2463], ["Ge", 0.25, 0.75, 0.2463], ["Ge", 0.5, 0.0, 0.2463], ["Ge", 0.75, 0.25, 0.2463], ["Ge", 0.5, 0.5, 0.2463], ["Ge", 0.75, 0.75, 0.2463], ["Ge", 0.125, 0.375, 0.2053], ["Ge", 0.375, 0.125, 0.2053], ["Ge", 0.125, 0.875, 0.2053], ["Ge", 0.375, 0.625, 0.2053], ["Ge", 0.625, 0.375, 0.2053], ["Ge", 0.875, 0.125, 0.2053], ["Ge", 0.625, 0.875, 0.2053], ["Ge", 0.875, 0.625, 0.2053], ["Ge", 0.0, 0.25, 0.1642], ["Ge", 0.25, 0.0, 0.1642], ["Ge", 0.0, 0.75, 0.1642], ["Ge", 0.25, 0.5, 0.1642], ["Ge", 0.5, 0.25, 0.1642], ["Ge", 0.75, 0.0, 0.1642], ["Ge", 0.5, 0.75, 0.1642], ["Ge", 0.75, 0.5, 0.1642], ["Ge", 0.125, 0.125, 0.1232], ["Ge", 0.375, 0.375, 0.1232], ["Ge", 0.125, 0.625, 0.1232], ["Ge", 0.375, 0.875, 0.1232], ["Ge", 0.625, 0.125, 0.1232], ["Ge", 0.875, 0.375, 0.1232], ["Ge", 0.625, 0.625, 0.1232], ["Ge", 0.875, 0.875, 0.1232], ["Ge", 0.998, 0.9952, 0.0788], ["Ge", 0.2459, 0.2537, 0.0834], ["Ge", 0.9986, 0.5065, 0.0794], ["Ge", 0.2446, 0.75, 0.0815], ["Ge", 0.5041, 0.0014, 0.0835], ["Ge", 0.7388, 0.2543, 0.0813], ["Ge", 0.5054, 0.4996, 0.0819], ["Ge", 0.7625, 0.7372, 0.0816], ["Ge", 0.1265, 0.3768, 0.0395], ["Ge", 0.3822, 0.1364, 0.0466], ["Ge", 0.1174, 0.864, 0.0358], ["Ge", 0.373, 0.6197, 0.043], ["Ge", 0.6383, 0.3924, 0.0372], ["Ge", 0.8651, 0.1333, 0.0398], ["Ge", 0.6287, 0.8634, 0.0455], ["Ge", 0.881, 0.6264, 0.0331], ["Ge", 0.9827, 0.2641, 0.0017], ["Ge", 0.2788, 0.9883, 0.011], ["Ge", 0.9864, 0.7716, 0.9809], ["Ge", 0.2743, 0.4787, 0.9998], ["Ge", 0.4855, 0.2741, 0.0035], ["Ge", 0.7256, 0.9399, 0.9883], ["Ge", 0.4823, 0.7649, 0.0046], ["Ge", 0.7764, 0.4867, 0.9873], ["O", 0.5673, 0.9163, 0.569], ["Mg", 0.413, 0.3634, 0.6446], ["O", 0.285, 0.7448, 0.7377], ["Mg", 0.763, 0.761, 0.6361], ["Mg", 0.6686, 0.3704, 0.7948], ["Mg", 0.5162, 0.5485, 0.5164], ["O", 0.5405, 0.346, 0.6079], ["Mg", 0.285, 0.5387, 0.8619], ["Ba", 0.9739, 0.268, 0.6183], ["Mg", 0.7786, 0.1625, 0.5203], ["O", 0.0492, 0.8715, 0.6786], ["O", 0.288, 0.752, 0.9105], ["O", 0.3752, 0.3672, 0.9796], ["O", 0.333, 0.0475, 0.5927], ["Mg", 0.5514, 0.8461, 0.9162], ["Ba", 0.7625, 0.6317, 0.7665], ["Mg", 0.8871, 0.4672, 0.5553], ["O", 0.4012, 0.8975, 0.9919], ["O", 0.6652, 0.0406, 0.8327], ["O", 0.6609, 0.1456, 0.5652], ["Mg", 0.0326, 0.0527, 0.8624], ["Mg", 0.1127, 0.7707, 0.6374], ["Mg", 0.9513, 0.0123, 0.947], ["Mg", 0.7526, 0.3943, 0.4946], ["Ba", 0.8867, 0.2798, 0.7204], ["Mg", 0.9246, 0.8799, 0.7843], ["Mg", 0.2551, 0.2005, 0.5813], ["Mg", 0.5056, 0.0746, 0.5852], ["Mg", 0.9568, 0.9776, 0.642], ["O", 0.1553, 0.5922, 0.7827], ["Mg", 0.188, 0.9817, 0.7976], ["Ba", 0.637, 0.4636, 0.8907], ["O", 0.5839, 0.7164, 0.6205], ["Mg", 0.6333, 0.7556, 0.568], ["O", 0.9892, 0.4188, 0.6748], ["Ba", 0.6674, 0.4827, 0.6603], ["O", 0.8562, 0.0099, 0.5221], ["Ba", 0.2, 0.4169, 0.6943], ["O", 0.7939, 0.0862, 0.9902], ["O", 0.6197, 0.071, 0.7331], ["O", 0.3718, 0.6513, 0.8326], ["O", 0.2563, 0.3121, 0.625], ["O", 0.2337, 0.7203, 0.4583], ["Mg", 0.571, 0.1715, 0.8552], ["O", 0.1239, 0.1324, 0.4211], ["O", 0.2741, 0.751, 0.6086], ["Mg", 0.667, 0.1293, 0.7833], ["O", 0.9634, 0.7422, 0.7513], ["Mg", 0.1998, 0.4285, 0.787], ["Mg", 0.1692, 0.1584, 0.9365], ["O", 0.642, 0.6324, 0.4295], ["Ba", 0.1806, 0.5294, 0.5958], ["Mg", 0.8106, 0.1454, 0.8564], ["O", 0.7245, 0.2405, 0.4639], ["O", 0.0307, 0.9434, 0.456], ["Mg", 0.0483, 0.0082, 0.7145], ["O", 0.822, 0.661, 0.6794], ["Mg", 0.7454, 0.9674, 0.5662], ["O", 0.1898, 0.3065, 0.9134], ["Mg", 0.3566, 0.3367, 0.9101], ["Mg", 0.1185, 0.6948, 0.7329], ["O", 0.1161, 0.5964, 0.8733], ["O", 0.8136, 0.5501, 0.505], ["Mg", 0.5783, 0.1597, 0.685], ["Ba", 0.288, 0.0667, 0.6668], ["O", 0.3438, 0.267, 0.5358], ["O", 0.254, 0.388, 0.8385], ["Mg", 0.3288, 0.0487, 0.8607], ["Mg", 0.2376, 0.9143, 0.9242], ["O", 0.9869, 0.6581, 0.9461], ["O", 0.7478, 0.1828, 0.6732], ["O", 0.098, 0.1581, 0.562], ["Ba", 0.4519, 0.9026, 0.7457], ["O", 0.8317, 0.3129, 0.5356], ["O", 0.585, 0.7672, 0.7838], ["O", 0.2777, 0.2958, 0.4477], ["O", 0.632, 0.5116, 0.824], ["O", 0.0714, 0.8774, 0.9492], ["O", 0.8864, 0.3659, 0.977], ["O", 0.8917, 0.9818, 0.7388], ["O", 0.5684, 0.7716, 0.8675], ["Mg", 0.9598, 0.7677, 0.5709], ["Mg", 0.7161, 0.6698, 0.4842], ["O", 0.9969, 0.2217, 0.8554], ["Mg", 0.8939, 0.8875, 0.4858], ["Mg", 0.1989, 0.2005, 0.7666], ["O", 0.5596, 0.0524, 0.6394], ["O", 0.5406, 0.2487, 0.8015], ["Mg", 0.1329, 0.8267, 0.4887], ["O", 0.8616, 0.0594, 0.6013], ["Ba", 0.4454, 0.8716, 0.5034], ["Mg", 0.4482, 0.0419, 0.949], ["O", 0.0718, 0.3179, 0.7706], ["O", 0.3758, 0.8758, 0.4241], ["O", 0.4677, 0.5, 0.4612], ["O", 0.5173, 0.039, 0.4543], ["Mg", 0.4481, 0.3769, 0.5625], ["O", 0.9889, 0.7665, 0.5128], ["Mg", 0.6571, 0.8655, 0.8251], ["O", 0.7992, 0.906, 0.6648], ["O", 0.3959, 0.5435, 0.5574], ["Mg", 0.1458, 0.6647, 0.9235], ["O", 0.5934, 0.3966, 0.5253], ["O", 0.7872, 0.7961, 0.4526], ["O", 0.0317, 0.1189, 0.6715], ["O", 0.0242, 0.1609, 0.9658], ["O", 0.4154, 0.4943, 0.9009], ["Ba", 0.4876, 0.2542, 0.477], ["O", 0.1771, 0.05, 0.8924], ["O", 0.3162, 0.8944, 0.8208], ["O", 0.1409, 0.6357, 0.6789], ["O", 0.6478, 0.3998, 0.7394], ["O", 0.4049, 0.8582, 0.6743], ["Ba", 0.233, 0.4861, 0.4888], ["O", 0.5324, 0.191, 0.9627], ["O", 0.7974, 0.4343, 0.6027], ["O", 0.919, 0.4767, 0.8318], ["O", 0.8144, 0.7998, 0.8192], ["Mg", 0.0392, 0.5886, 0.8228], ["O", 0.851, 0.8668, 0.9684], ["Mg", 0.2339, 0.9049, 0.5786], ["Mg", 0.9861, 0.0316, 0.5641], ["Mg", 0.6887, 0.1481, 0.9398], ["O", 0.4467, 0.2661, 0.6903], ["O", 0.6955, 0.2302, 0.8912], ["O", 0.793, 0.8022, 0.5794], ["Mg", 0.9739, 0.6012, 0.4972], ["Mg", 0.1718, 0.2486, 0.8586], ["O", 0.3844, 0.5416, 0.6546], ["Mg", 0.4224, 0.6421, 0.6089], ["Ba", 0.9057, 0.8033, 0.8804], ["Mg", 0.9471, 0.3191, 0.8114], ["Mg", 0.5378, 0.6535, 0.8231], ["O", 0.0593, 0.9007, 0.5941], ["O", 0.2417, 0.5672, 0.9603], ["Mg", 0.6842, 0.3322, 0.5732], ["Mg", 0.3869, 0.6287, 0.9336], ["O", 0.0006, 0.6585, 0.6116], ["O", 0.3226, 0.3289, 0.7627], ["O", 0.0506, 0.5054, 0.5363], ["Mg", 0.9662, 0.5816, 0.6612], ["Mg", 0.7626, 0.0235, 0.7039], ["Mg", 0.5184, 0.8813, 0.6338], ["Mg", 0.9008, 0.8112, 0.7023], ["O", 0.4137, 0.2075, 0.8743], ["Mg", 0.281, 0.7155, 0.7919], ["O", 0.275, 0.0537, 0.964], ["Mg", 0.3826, 0.8004, 0.8628], ["Mg", 0.3185, 0.7053, 0.6817], ["O", 0.0459, 0.547, 0.449], ["O", 0.8895, 0.0278, 0.8951], ["O", 0.2338, 0.9167, 0.5212], ["O", 0.5878, 0.6994, 0.5174], ["Mg", 0.4871, 0.323, 0.7423], ["Ba", 0.9922, 0.4193, 0.9032], ["Mg", 0.7169, 0.1142, 0.6239], ["O", 0.1896, 0.0452, 0.7441], ["O", 0.7926, 0.2431, 0.802], ["Mg", 0.3753, 0.2759, 0.8178], ["O", 0.4148, 0.9513, 0.9022], ["O", 0.039, 0.9373, 0.822], ["O", 0.2463, 0.1425, 0.8186], ["Ba", 0.1809, 0.1288, 0.4982], ["O", 0.5198, 0.7195, 0.9571], ["O", 0.6322, 0.9722, 0.9478], ["O", 0.8684, 0.3876, 0.4299]]}, "definitions": "The barrier for holes is the channel's valence edge less the insulator's, and that for electrons is the insulator's conduction edge less the channel's. By our own rule, the glass's valence edge passes over one filled level for every 20 anions, which in oxides usually puts it 0.2 to 0.7 eV under the highest, and with nitrogen can put it further. Its conduction edge passes over up to as many empty levels that are spread over fewer than ten atoms.", "run_times": ["r²SCAN and HSE06 on the channel's crystal in our DFT code (8 atoms): 44 s on 16 vCPUs (Intel Xeon).", "melt, quench and vibrations of the glass with PET-MAD, 6 runs (120 atoms): 1,067 to 2,972 s each on 4 vCPUs (AMD EPYC, Intel Xeon).", "r²SCAN relaxation of the glass in our DFT code, 6 runs (120 atoms): 136 to 436 s each on 16 vCPUs (AMD EPYC, Intel Xeon).", "levels of the glass in our DFT code, once with HSE06 and twice with dielectric-dependent PBE0, 6 runs (120 atoms): 425 to 1,077 s each on 16 vCPUs (AMD EPYC, Intel Xeon).", "melt and quench of the insulator on the channel with PET-MAD, 10 runs (254 atoms): 1,263 to 3,020 s each on 16 vCPUs (AMD EPYC).", "r²SCAN relaxation of the stack in our DFT code, 10 runs (254 atoms): 284 to 1,009 s each on 16 vCPUs (AMD EPYC, Intel Xeon)."]}